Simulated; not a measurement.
{"formula": "MgCoCr4O8", "space_group": "F-43m", "property": "dielectric response", "method": {"name": "r²SCAN+U (U = 2.3 eV on Co and 1 eV on Cr) finite displacements for the vibrations and the Born charges, by forces and Berry phases, and HSE06 perturbation theory for the electronic permittivity, at 0 K, in its magnetic order and averaged over that order's domains", "program": "dft", "known_error": "In our tests of this method on magnetic insulators in which HSE06 gave a value, most of them with a U, the electronic permittivity was typically 5% from the measured one (12 crystals, whose mean errors reached 10%), and the static one typically 7% (15, many measured at room temperature, whose mean errors reached 21%)."}, "notes": ["Perturbation theory here doesn't take r²SCAN with spin, so the electronic permittivity is HSE06's, on the same structure.", "The indices and the reflectance, at normal incidence, hold well below the gap and above the vibrations, and the polarisability is by Clausius and Mossotti's relation.", "Tensors have x along a and y in the plane of a and b, and a Born tensor is that of the atom at its site's listed position, with a row for each direction of the field. An element's sites are numbered in the structure's order.", "The listed frequencies are harmonic, at Γ and transverse, with each degenerate set given once. Stability away from Γ wasn't calculated.", "The static permittivity is for a cell that keeps its shape, so it leaves out any part from a piezoelectric strain.", "The remaining notes are on the crystal's structure and ground state.", "In our tests on oxides, the gap in r²SCAN with a U missed measured ones by 0.5 eV on average, and was about as often too wide as too narrow.", "r²SCAN+U can choose the wrong magnetic order, or give one to a crystal that really has none."], "caution": "The crystal's structure or ground state is in some doubt; see the notes after the results.", "values": {"static_permittivity": 9.09, "electronic_permittivity": 4.32, "ionic_permittivity": 4.77, "refractive_index": 2.08, "principal_refractive_indices": [2.078, 2.078, 2.078], "birefringence": 0.0, "reflectance_below_the_gap": 0.123, "electronic_polarisability_Å3_per_formula_unit": 18.2, "static_permittivity_tensor": [[9.09, 0, 0], [0, 9.09, 0], [0, 0, 9.09]], "electronic_permittivity_tensor": [[4.32, 0, 0], [0, 4.32, 0], [0, 0, 4.32]], "born_charges_e": [{"site": "Mg", "mean": 2.24}, {"site": "Co", "mean": 2.34}, {"site": "Cr", "mean": 2.99, "tensor": [[2.99, 0.63, 0.63], [0.63, 2.99, 0.63], [0.63, 0.63, 2.99]]}, {"site": "O1", "mean": -2.11, "tensor": [[-2.11, -0.02, -0.02], [-0.02, -2.11, -0.02], [-0.02, -0.02, -2.11]]}, {"site": "O2", "mean": -2.03, "tensor": [[-2.03, 0.15, 0.15], [0.15, -2.03, 0.15], [0.15, 0.15, -2.03]]}], "infrared_active_frequencies_cm-1": [200, 272, 404, 476, 527, 601, 619], "permittivity_that_each_adds": [0.31, 0.06, 0.51, 3.2, 0.0, 0.23, 0.46], "other_optical_frequencies_cm-1": [207, 312, 427, 449, 455, 462, 485, 640, 685], "highest_polar_longitudinal_frequency_cm-1": 728}, "structure": {"cell": {"a": 8.347}, "sites": [["Mg", "4a", 0, 0, 0], ["Co", "4c", 0.25, 0.25, 0.25], ["Cr", "16e", 0.6254, 0.6254, 0.6254], ["O", "16e", 0.3866, 0.3866, 0.3866], ["O", "16e", 0.864, 0.864, 0.864]], "relaxed_in": "r²SCAN+U (U = 2.3 eV on Co and 1 eV on Cr)", "starting_structure": "a calculated one, made by putting other elements into a structure from the Materials Project or the Crystallography Open Database and relaxing it with the learned potential PET-OMat"}, "ground_state": {"method": "r²SCAN+U", "program": "dft", "energy_above_hull_meV_per_atom": 1, "magnetic_order": "antiferromagnetic"}, "notes_on_the_results": {"notes": ["Of the 4.77 that the ions add to the mean permittivity, 3.20 comes from the vibration at 476 cm⁻¹ (kinetic energy 67% O and 33% Cr), 0.51 from that at 404 cm⁻¹ (54% Cr and 29% Mg) and 0.46 from that at 619 cm⁻¹ (81% O and 12% Cr). The lowest vibration that adds 0.1 or more is at 200 cm⁻¹ (69% Co, 19% Cr and 12% O), and adds 0.31. The polar vibrations' mean frequency, weighted by what each adds and taken over inverse squares, is 415 cm⁻¹.", "The lowest optical vibration's kinetic energy is 69% Co, 19% Cr and 12% O, and the highest one's 100% O.", "For comparison, the crystal was relaxed again and calculated wholly in PBEsol, with a U of 3.32 eV on Co and 2.8 eV on Cr. Its volume there is 0.6% smaller. Its gap on the k-mesh is then 2.51 eV. That gives a mean electronic permittivity of 5.23 and a static one of 9.93, with the lowest vibration at 195 cm⁻¹. That relaxation, and any run in PBEsol with phonons or Berry phases, count in this record's times, but not in its values.", "The remaining notes are on the crystal's structure and ground state.", "In rougher runs, whose k-points may differ, another magnetic order lies only 0.5 meV per Co or Cr atom above the one that is given, and has a gap in r²SCAN+U that is about 0.3 eV narrower.", "In its magnetic order, a distortion strains the crystal by up to 0.5% and shifts atoms by up to 0.02 Å, which is averaged out in the structure that is given."]}, "run_times": {"this_property": ["r²SCAN+U finite-difference Γ-point phonons with their ground state (28 atoms, 32 k-points, spin-polarised): 26 min on 16 vCPUs (Intel Xeon).", "r²SCAN+U single point with Berry-phase polarisation, 51 runs (28 atoms, 48 k-points, spin-polarised): 22 to 86 s each on 16 vCPUs (Intel Xeon), summing to 39 min.", "HSE06 single point (28 atoms, 15 k-points, spin-polarised): 4.1 min on 16 vCPUs (Intel Xeon).", "HSE06 DFPT permittivity and Born charges with their ground state (28 atoms, 15 k-points, further k-points of its own for the field's response, spin-polarised): 4.6 min on 32 vCPUs (Intel Xeon).", "PBEsol+U single point, 2 runs (28 atoms, 32 k-points, spin-polarised): 39 to 65 s each on 4 vCPUs (Intel Xeon).", "PBEsol+U single point (28 atoms, 192 k-points, spin-polarised): 47 s on 16 vCPUs (Intel Xeon).", "PBEsol+U search for the lowest filling of the orbitals (28 atoms, 15 k-points, spin-polarised, light settings): 2.1 min on 4 vCPUs (Intel Xeon).", "PBEsol+U relaxation (28 atoms, 32 k-points, spin-polarised, 5 steps): 29 s on 16 vCPUs (Intel Xeon).", "PBEsol+U single point with band energies, 3 runs (28 atoms, 192 k-points, spin-polarised): from 61 s (bands at 33 k-points) to 81 s (bands at 43 k-points) on 16 vCPUs (Intel Xeon), summing to 3.7 min.", "PBEsol+U DFPT Γ-point phonons, permittivity and Born charges with their ground state (28 atoms, 64 k-points, further k-points of its own for the field's response, spin-polarised): 5.9 min on 16 vCPUs (Intel Xeon).", "Together these used 24 vCPU-hours."]}}